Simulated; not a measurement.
{"formula": "YScO3", "space_group": "P6_3cm", "property": "band gap", "method": {"name": "HSE06, without phonons or spin–orbit coupling, but for the values that name the coupling", "program": "dft"}, "caution": "The crystal's structure or ground state is in some doubt; see the notes after the results.", "structure": {"cell": {"a": 6.168, "c": 12.178}, "sites": [["Y", "2a", 0, 0, 0], ["Y", "4b", "1/3", "2/3", 0.0382], ["Sc", "6c", 0.3337, 0, 0.2726], ["O", "2a", 0, 0, 0.2979], ["O", "4b", "1/3", "2/3", 0.2532], ["O", "6c", 0.3081, 0, 0.105], ["O", "6c", 0.3588, 0, 0.4392]], "relaxed_in": "r²SCAN", "starting_structure": "a calculated one from the Materials Project"}, "values": {"band_gap_eV": 4.87, "gap_type": "direct", "valence_top_at": "Γ", "conduction_bottom_at": "Γ", "least_direct_gap_eV": 4.87, "band_gap_with_spin_orbit_eV": 4.86}, "measured": ["Measured on YScO3 (amorphous): band gap 6.0 eV (film).", "Measured on YScO3 (phase not stated): band gap 5.8 eV (film, co-sputtered on Ge)."], "ground_state": {"method": "r²SCAN", "program": "dft", "energy_above_hull_meV_per_atom": 24, "band_gap_eV": 3.68, "magnetic_order": "none"}, "notes_on_the_results": {"notes": ["The gap with spin–orbit coupling is HSE06's, less the 0.01 eV that the coupling takes from the gap in r²SCAN on this structure.", "The remaining notes are on the crystal's structure and ground state.", "Another structure of this formula, one from the Materials Project in space group Pnma, lies 9 meV per atom below the crystal."], "on_the_method": {"known_error": "In our tests on crystals other than halides to which it gave 4 to 6 eV, HSE06 missed 14 measured band gaps by 0.4 eV on average, nearly always too narrow, and 28 edges of absorption by as much, either way."}}, "run_times": {"this_property": ["HSE06 single point with band energies (30 atoms, 18 k-points, bands at 3 k-points): 37 s on 16 vCPUs (AMD EPYC).", "r²SCAN+SOC single point with band energies (30 atoms, 32 k-points, with a search for the band edges over many further k-points): 74 s on 16 vCPUs (AMD EPYC).", "Together these used 30 vCPU-minutes.", "Of these, the runs added for a study of the band edges with spin–orbit coupling (methods run: r²SCAN+SOC) used 20 vCPU-minutes.", "A calculation may also rest on runs that weren't added for it."]}}